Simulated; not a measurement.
{"material": "amorphous Sc₀.₅Si₀.₅O₁.₀₇N₀.₄₆ on AlGaAs₂", "family": "amorphous insulators on silicon, germanium and other cubic channels", "design": {"channel": "AlGaAs2", "host": "Sc", "guest": "Si", "share": 0.5, "nitrogen": 0.3}, "what": "one periodic stack of amorphous Sc₀.₅Si₀.₅O₁.₀₇N₀.₄₆ and AlGaAs₂(001), with two interfaces", "formula": "Al24Ga24Sc29As40N29O70Si29", "method": "A stack is periodic, with two abrupt interfaces on AlGaAs₂(001), and has no native oxide, interlayer, hydrogen or fixed charge. Both of the channel's faces end in Al and Ga. The insulator has just enough extra anions to take the electrons of the faces' cut bonds. The channel is an unstrained, ordered cell of eight atoms, and not a random alloy. The insulator was melted and quenched between the faces by the learned potential PET-MAD, with every mass set to 25 u, under restraints that keep the channel whole, its back bonds free of anions, the anions apart and the film unpolarised. Then r²SCAN relaxed it for up to about eight steps at one k-point, with the channel's inner planes held, and lined up the two sides by the potentials at their atoms. The insulator's edges are medians over 6 cells of the glass alone, which PET-MAD quenched and r²SCAN relaxed. They are from PBE0 with 1/ε∞ of exact exchange, in one snapshot of PET-MAD's zero-point and 300 K vibrations. The channel's edges are HSE06's at r²SCAN's lattice, with the valence edge raised as spin–orbit coupling raises r²SCAN's. The code is our DFT code, but for the channel's lattice and spin–orbit shift and the glass's ε∞, which are VASP's.", "check_against_measurements": {"summary": "This method failed its check, against internal photoemission from one group on 12 channels and photoemission from seven groups on silicon. Between channels, a change in the insulator's conduction edge over the channel's valence edge was 0.68 eV off (root mean square), where 0.5 was allowed and predicting no change gives 0.70. A change of insulator was 0.69 eV off for electrons, against 0.64, and 0.87 for holes, against 0.92. Without silica, both were about twice as far off as predicting no change. Against internal photoemission, the conduction edges of insulators other than silica lay 0.5 eV too low on silicon, on average, and 0.5 eV too high on germanium. Barriers for holes were 0.7 eV too high on average, and Al₂O₃'s and HfO₂'s on silicon 0.9 to 2.3 eV too high. Nine of the alloy channels weren't compared, SiGe among them. The channel's gap, which the barrier for electrons subtracts, is unchecked, as are the density, the permittivity and the bonds.", "properties": {}}, "caveats": ["The potential feels no long-range field, and it sets where the ions near the interface end up, and so the interface's dipole. Melting eight pairs again in r²SCAN moved their mean barriers by up to 0.7 eV, and the standard errors leave that out.", "A stack has a gap if r²SCAN gives it over 0.3 eV at its one k-point. The others are averaged in, and the mean is unsound if they are the majority.", "By our own rule, a cell is partly crystallised if its cations' strongest Bragg peak is over half a perfect crystal's. Glassy ones have 0.15 to 0.4 of it, and some lie between.", "The hybrid's gaps of these glasses can miss those of real films by about 2 eV either way. Silica's is 9.9 eV against a measured 8.9 (Afanas'ev and Stesmans, 2000)."], "this_stack": {"electron_barrier_ev": 1.61, "hole_barrier_ev": 2.278, "r2scan_gap_at_one_k_point_ev": 1.638}, "mean_of_all_stacks": {"electron_barrier_ev": 1.538, "hole_barrier_ev": 2.348, "percent_with_a_gap": 100.0}, "partly_crystallised": false, "strongest_bragg_peak_of_the_cations": 0.147, "mean_atom_of_the_channel_faces": {"bonds_to_insulator_anions": 2.062, "bonds_to_insulator_cations": 0.375, "bonds_along_the_face": 0.0, "share_with_under_four_bonds": 0.125}, "largest_force_left_ev_angstrom": 0.075, "quench_ps": 13.8, "structure_from_learned_potential": {"lattice_angstrom": [[11.347, 0.0, 0.0], [0.0, 11.347, 0.0], [0.0, 0.0, 31.297]], "sites_fractional": [["Al", 0.0113, 0.0241, 0.4586], ["Ga", 0.2262, 0.2241, 0.4505], ["Al", 0.0073, 0.4766, 0.4589], ["Ga", 0.2445, 0.7451, 0.4279], ["Al", 0.4691, 0.0112, 0.4818], ["Ga", 0.7862, 0.2847, 0.4585], ["Al", 0.5066, 0.5302, 0.4572], ["Ga", 0.7196, 0.7311, 0.4563], ["As", 0.1224, 0.369, 0.4052], ["As", 0.3807, 0.1133, 0.4128], ["As", 0.1099, 0.8873, 0.4039], ["As", 0.3851, 0.6166, 0.3987], ["As", 0.6234, 0.3797, 0.4163], ["As", 0.8755, 0.1318, 0.4112], ["As", 0.6165, 0.888, 0.4164], ["As", 0.8789, 0.6214, 0.4151], ["Al", 0.997, 0.2478, 0.3618], ["Ga", 0.2548, 0.0033, 0.3625], ["Al", 0.9913, 0.7453, 0.3633], ["Ga", 0.2452, 0.4927, 0.3601], ["Al", 0.5003, 0.2466, 0.3668], ["Ga", 0.7454, 0.9987, 0.3668], ["Al", 0.5116, 0.7619, 0.3629], ["Ga", 0.7521, 0.5018, 0.3661], ["As", 0.1246, 0.125, 0.3172], ["As", 0.3754, 0.375, 0.3172], ["As", 0.1246, 0.625, 0.3172], ["As", 0.3754, 0.875, 0.3172], ["As", 0.6246, 0.125, 0.3172], ["As", 0.8754, 0.375, 0.3172], ["As", 0.6246, 0.625, 0.3172], ["As", 0.8754, 0.875, 0.3172], ["Al", 0.0, 0.0, 0.2719], ["Ga", 0.25, 0.25, 0.2719], ["Al", 0.0, 0.5, 0.2719], ["Ga", 0.25, 0.75, 0.2719], ["Al", 0.5, 0.0, 0.2719], ["Ga", 0.75, 0.25, 0.2719], ["Al", 0.5, 0.5, 0.2719], ["Ga", 0.75, 0.75, 0.2719], ["As", 0.1246, 0.375, 0.2266], ["As", 0.3754, 0.125, 0.2266], ["As", 0.1246, 0.875, 0.2266], ["As", 0.3754, 0.625, 0.2266], ["As", 0.6246, 0.375, 0.2266], ["As", 0.8754, 0.125, 0.2266], ["As", 0.6246, 0.875, 0.2266], ["As", 0.8754, 0.625, 0.2266], ["Al", 0.0, 0.25, 0.1813], ["Ga", 0.25, 0.0, 0.1813], ["Al", 0.0, 0.75, 0.1813], ["Ga", 0.25, 0.5, 0.1813], ["Al", 0.5, 0.25, 0.1813], ["Ga", 0.75, 0.0, 0.1813], ["Al", 0.5, 0.75, 0.1813], ["Ga", 0.75, 0.5, 0.1813], ["As", 0.1246, 0.125, 0.136], ["As", 0.3754, 0.375, 0.136], ["As", 0.1246, 0.625, 0.136], ["As", 0.3754, 0.875, 0.136], ["As", 0.6246, 0.125, 0.136], ["As", 0.8754, 0.375, 0.136], ["As", 0.6246, 0.625, 0.136], ["As", 0.8754, 0.875, 0.136], ["Al", 0.0015, 0.9969, 0.0903], ["Ga", 0.2513, 0.2512, 0.091], ["Al", 0.993, 0.5045, 0.0911], ["Ga", 0.2586, 0.7431, 0.0908], ["Al", 0.5137, 0.9878, 0.0897], ["Ga", 0.7592, 0.2406, 0.0911], ["Al", 0.508, 0.4976, 0.0915], ["Ga", 0.7428, 0.7566, 0.0891], ["As", 0.1134, 0.3785, 0.0459], ["As", 0.3998, 0.1289, 0.0478], ["As", 0.1184, 0.854, 0.0445], ["As", 0.4077, 0.6404, 0.047], ["As", 0.6395, 0.3708, 0.0474], ["As", 0.9021, 0.1416, 0.0445], ["As", 0.6283, 0.8716, 0.0365], ["As", 0.8701, 0.6305, 0.044], ["Al", 0.0742, 0.2305, 0.9846], ["Ga", 0.241, 0.0134, 0.0256], ["Al", 0.9499, 0.7656, 0.9902], ["Ga", 0.2747, 0.5016, 0.0187], ["Al", 0.483, 0.2968, 0.0032], ["Ga", 0.7843, 0.0092, 0.0032], ["Al", 0.549, 0.7016, 0.976], ["Ga", 0.7576, 0.4953, 0.9983], ["O", 0.2505, 0.286, 0.7284], ["O", 0.99, 0.26, 0.7051], ["N", 0.0246, 0.7389, 0.5327], ["O", 0.9445, 0.2317, 0.5939], ["Sc", 0.703, 0.1455, 0.7953], ["Sc", 0.4676, 0.6452, 0.7502], ["Si", 0.5032, 0.5876, 0.8538], ["N", 0.5805, 0.0304, 0.6798], ["Sc", 0.8299, 0.2602, 0.9267], ["Si", 0.6469, 0.1971, 0.5448], ["O", 0.9457, 0.4682, 0.6592], ["Si", 0.1987, 0.6014, 0.7518], ["O", 0.8795, 0.4025, 0.9668], ["O", 0.7442, 0.0934, 0.9477], ["N", 0.3939, 0.0613, 0.7505], ["Sc", 0.7042, 0.7333, 0.5805], ["N", 0.6486, 0.98, 0.7686], ["O", 0.7989, 0.9768, 0.6487], ["Si", 0.4909, 0.8173, 0.9061], ["O", 0.5553, 0.1195, 0.5124], ["N", 0.882, 0.9, 0.9675], ["O", 0.1761, 0.0892, 0.5689], ["Si", 0.1487, 0.0286, 0.6155], ["Sc", 0.0327, 0.0013, 0.9494], ["O", 0.2888, 0.6871, 0.646], ["Si", 0.0521, 0.6736, 0.9004], ["O", 0.1607, 0.9137, 0.5153], ["Sc", 0.3998, 0.2181, 0.5471], ["O", 0.61, 0.715, 0.7856], ["O", 0.9815, 0.1679, 0.9428], ["Sc", 0.9931, 0.4184, 0.7473], ["O", 0.4119, 0.8398, 0.7818], ["O", 0.4757, 0.1194, 0.8305], ["O", 0.1498, 0.094, 0.9876], ["O", 0.3723, 0.2965, 0.7961], ["Si", 0.1751, 0.7745, 0.5247], ["O", 0.4088, 0.5311, 0.5007], ["O", 0.5113, 0.7061, 0.6918], ["O", 0.9763, 0.2425, 0.7834], ["N", 0.9602, 0.3092, 0.87], ["Si", 0.4819, 0.3943, 0.6793], ["N", 0.5965, 0.8509, 0.6135], ["Si", 0.9033, 0.8294, 0.8352], ["N", 0.4558, 0.4407, 0.7307], ["Si", 0.6529, 0.6729, 0.6861], ["O", 0.5444, 0.6364, 0.5685], ["O", 0.9003, 0.3866, 0.4835], ["N", 0.188, 0.4082, 0.6456], ["O", 0.5861, 0.6508, 0.4762], ["N", 0.6966, 0.3796, 0.8994], ["O", 0.0274, 0.9093, 0.8219], ["N", 0.4688, 0.9418, 0.8807], ["Sc", 0.5603, 0.1806, 0.6317], ["O", 0.0471, 0.4683, 0.811], ["O", 0.9602, 0.7353, 0.8688], ["Sc", 0.5634, 0.863, 0.8118], ["O", 0.1135, 0.9543, 0.8977], ["N", 0.2689, 0.9902, 0.8277], ["Si", 0.1985, 0.0496, 0.519], ["Sc", 0.8117, 0.8947, 0.7375], ["O", 0.6509, 0.6108, 0.6388], ["O", 0.5329, 0.7237, 0.8674], ["N", 0.8621, 0.667, 0.607], ["N", 0.1213, 0.123, 0.4817], ["O", 0.1483, 0.3257, 0.9465], ["N", 0.5608, 0.3021, 0.5685], ["Si", 0.8816, 0.5161, 0.6154], ["Sc", 0.4611, 0.6758, 0.6302], ["O", 0.2444, 0.4757, 0.7738], ["O", 0.4388, 0.0971, 0.5957], ["Sc", 0.1251, 0.5672, 0.6569], ["O", 0.8345, 0.1263, 0.8387], ["O", 0.6101, 0.8177, 0.938], ["O", 0.3041, 0.1458, 0.891], ["Sc", 0.0463, 0.2971, 0.6437], ["Sc", 0.4392, 0.705, 0.5204], ["O", 0.6201, 0.3496, 0.6738], ["N", 0.6296, 0.5574, 0.9639], ["N", 0.0211, 0.6709, 0.9527], ["Si", 0.1285, 0.9867, 0.8479], ["O", 0.9254, 0.937, 0.4919], ["Si", 0.9986, 0.6566, 0.5783], ["Sc", 0.5945, 0.4653, 0.5949], ["Sc", 0.3265, 0.3976, 0.9345], ["Si", 0.3357, 0.3759, 0.7541], ["O", 0.3054, 0.661, 0.7291], ["O", 0.8517, 0.8843, 0.5708], ["N", 0.4066, 0.7369, 0.9418], ["O", 0.832, 0.5015, 0.841], ["O", 0.7847, 0.2151, 0.7403], ["O", 0.2457, 0.3997, 0.8747], ["Sc", 0.2174, 0.5458, 0.8383], ["N", 0.4014, 0.2746, 0.6587], ["O", 0.6219, 0.5301, 0.8332], ["O", 0.3453, 0.3607, 0.9995], ["Si", 0.6641, 0.917, 0.6568], ["Sc", 0.058, 0.8201, 0.7599], ["Si", 0.7096, 0.4205, 0.8483], ["N", 0.0787, 0.7218, 0.6191], ["O", 0.9696, 0.822, 0.7059], ["Si", 0.2199, 0.7722, 0.6126], ["Si", 0.3147, 0.9449, 0.776], ["N", 0.6823, 0.1004, 0.5844], ["O", 0.7613, 0.2447, 0.5179], ["Sc", 0.1584, 0.2513, 0.8868], ["N", 0.9955, 0.5037, 0.5774], ["O", 0.9271, 0.0362, 0.7434], ["Si", 0.922, 0.1753, 0.7389], ["N", 0.726, 0.8027, 0.6885], ["Sc", 0.761, 0.6209, 0.7814], ["O", 0.3932, 0.5834, 0.8224], ["Sc", 0.6771, 0.3644, 0.7377], ["Si", 0.4439, 0.1776, 0.7839], ["Si", 0.5577, 0.0538, 0.7324], ["O", 0.1977, 0.9175, 0.7494], ["N", 0.1991, 0.6864, 0.8878], ["N", 0.5635, 0.2012, 0.7526], ["N", 0.2442, 0.5464, 0.9594], ["O", 0.0893, 0.5619, 0.7214], ["Si", 0.9634, 0.4491, 0.8516], ["O", 0.0149, 0.9831, 0.62], ["Si", 0.9012, 0.8323, 0.5249], ["Sc", 0.8576, 0.0593, 0.5957], ["O", 0.4939, 0.8815, 0.5147], ["Sc", 0.2638, 0.4482, 0.5193], ["O", 0.2335, 0.9143, 0.6246], ["O", 0.6917, 0.3255, 0.8109], ["O", 0.3109, 0.2964, 0.4951], ["O", 0.2543, 0.7223, 0.4851], ["Sc", 0.9009, 0.3569, 0.5499], ["N", 0.4405, 0.484, 0.6363], ["O", 0.0763, 0.1253, 0.8448], ["O", 0.6725, 0.5768, 0.7247], ["Sc", 0.5414, 0.9761, 0.5699], ["O", 0.7978, 0.8923, 0.8618], ["O", 0.5103, 0.3386, 0.9491], ["N", 0.2761, 0.7408, 0.5634], ["O", 0.1189, 0.5001, 0.4947], ["Sc", 0.0445, 0.4894, 0.9592], ["O", 0.3407, 0.0611, 0.5129], ["O", 0.0265, 0.5262, 0.8906], ["Sc", 0.9258, 0.8294, 0.6452], ["Si", 0.9531, 0.1988, 0.8332], ["O", 0.7773, 0.4352, 0.5935], ["N", 0.8681, 0.775, 0.7867], ["Si", 0.2816, 0.6653, 0.9314], ["O", 0.1672, 0.1359, 0.6501], ["O", 0.8348, 0.4609, 0.7557], ["Sc", 0.2987, 0.1571, 0.6928], ["Si", 0.3783, 0.0491, 0.8626], ["O", 0.7832, 0.7527, 0.5128], ["O", 0.3113, 0.3555, 0.5758], ["Si", 0.324, 0.3817, 0.6269], ["Sc", 0.7467, 0.9317, 0.9208], ["O", 0.1474, 0.6789, 0.7909], ["Si", 0.5906, 0.448, 0.9287], ["O", 0.4808, 0.5054, 0.8975]]}, "structure_after_r2scan": {"lattice_angstrom": [[11.347, 0.0, 0.0], [0.0, 11.347, 0.0], [0.0, 0.0, 31.297]], "sites_fractional": [["Al", 0.0017, 0.016, 0.4563], ["Ga", 0.2151, 0.2242, 0.4491], ["Al", 0.9975, 0.4767, 0.4574], ["Ga", 0.2379, 0.7432, 0.4268], ["Al", 0.4558, 0.0152, 0.4806], ["Ga", 0.7767, 0.2821, 0.457], ["Al", 0.4962, 0.5307, 0.4558], ["Ga", 0.7115, 0.7306, 0.4558], ["As", 0.1162, 0.3698, 0.4046], ["As", 0.374, 0.1159, 0.4124], ["As", 0.1063, 0.8858, 0.4024], ["As", 0.3796, 0.6172, 0.3974], ["As", 0.6176, 0.3799, 0.4157], ["As", 0.8676, 0.1301, 0.4103], ["As", 0.6129, 0.888, 0.4155], ["As", 0.8718, 0.6222, 0.4148], ["Al", 0.9934, 0.2449, 0.3618], ["Ga", 0.2533, 0.0021, 0.3621], ["Al", 0.9881, 0.7423, 0.3628], ["Ga", 0.2416, 0.4901, 0.3597], ["Al", 0.4982, 0.246, 0.3666], ["Ga", 0.7426, 0.9964, 0.366], ["Al", 0.5102, 0.7612, 0.3627], ["Ga", 0.749, 0.4999, 0.3659], ["As", 0.1246, 0.125, 0.3172], ["As", 0.3754, 0.375, 0.3172], ["As", 0.1246, 0.625, 0.3172], ["As", 0.3754, 0.875, 0.3172], ["As", 0.6246, 0.125, 0.3172], ["As", 0.8754, 0.375, 0.3172], ["As", 0.6246, 0.625, 0.3172], ["As", 0.8754, 0.875, 0.3172], ["Al", 0.0, 0.0, 0.2719], ["Ga", 0.25, 0.25, 0.2719], ["Al", 0.0, 0.5, 0.2719], ["Ga", 0.25, 0.75, 0.2719], ["Al", 0.5, 0.0, 0.2719], ["Ga", 0.75, 0.25, 0.2719], ["Al", 0.5, 0.5, 0.2719], ["Ga", 0.75, 0.75, 0.2719], ["As", 0.1246, 0.375, 0.2266], ["As", 0.3754, 0.125, 0.2266], ["As", 0.1246, 0.875, 0.2266], ["As", 0.3754, 0.625, 0.2266], ["As", 0.6246, 0.375, 0.2266], ["As", 0.8754, 0.125, 0.2266], ["As", 0.6246, 0.875, 0.2266], ["As", 0.8754, 0.625, 0.2266], ["Al", 0.0, 0.25, 0.1813], ["Ga", 0.25, 0.0, 0.1813], ["Al", 0.0, 0.75, 0.1813], ["Ga", 0.25, 0.5, 0.1813], ["Al", 0.5, 0.25, 0.1813], ["Ga", 0.75, 0.0, 0.1813], ["Al", 0.5, 0.75, 0.1813], ["Ga", 0.75, 0.5, 0.1813], ["As", 0.1246, 0.125, 0.136], ["As", 0.3754, 0.375, 0.136], ["As", 0.1246, 0.625, 0.136], ["As", 0.3754, 0.875, 0.136], ["As", 0.6246, 0.125, 0.136], ["As", 0.8754, 0.375, 0.136], ["As", 0.6246, 0.625, 0.136], ["As", 0.8754, 0.875, 0.136], ["Al", 0.0003, 0.9986, 0.0897], ["Ga", 0.2506, 0.2515, 0.0909], ["Al", 0.9921, 0.5048, 0.0908], ["Ga", 0.2575, 0.7439, 0.0902], ["Al", 0.5121, 0.989, 0.0892], ["Ga", 0.7573, 0.2433, 0.0909], ["Al", 0.5061, 0.4995, 0.0906], ["Ga", 0.7422, 0.7571, 0.0889], ["As", 0.1108, 0.3769, 0.0461], ["As", 0.3964, 0.1294, 0.0468], ["As", 0.1146, 0.854, 0.0431], ["As", 0.4054, 0.6418, 0.0448], ["As", 0.6348, 0.3698, 0.0461], ["As", 0.8998, 0.1433, 0.0435], ["As", 0.6264, 0.8718, 0.0358], ["As", 0.8672, 0.6289, 0.043], ["Al", 0.0634, 0.2296, 0.9852], ["Ga", 0.2377, 0.014, 0.0237], ["Al", 0.9467, 0.7655, 0.9893], ["Ga", 0.2693, 0.5018, 0.0177], ["Al", 0.4754, 0.2966, 0.0023], ["Ga", 0.7813, 0.0094, 0.003], ["Al", 0.539, 0.7006, 0.9736], ["Ga", 0.7503, 0.4959, 0.9967], ["O", 0.2263, 0.2956, 0.7274], ["O", 0.974, 0.2541, 0.7037], ["N", 0.0155, 0.7376, 0.5349], ["O", 0.9229, 0.2344, 0.5919], ["Sc", 0.684, 0.1421, 0.7957], ["Sc", 0.4314, 0.6504, 0.7484], ["Si", 0.4933, 0.5853, 0.8521], ["N", 0.5651, 0.0329, 0.678], ["Sc", 0.8219, 0.2584, 0.9265], ["Si", 0.6294, 0.2003, 0.5436], ["O", 0.8929, 0.4461, 0.6563], ["Si", 0.1641, 0.5997, 0.7525], ["O", 0.8724, 0.3997, 0.9658], ["O", 0.7406, 0.095, 0.9467], ["N", 0.3771, 0.0642, 0.7485], ["Sc", 0.6965, 0.7338, 0.5793], ["N", 0.6275, 0.9776, 0.7669], ["O", 0.7839, 0.9754, 0.6473], ["Si", 0.481, 0.816, 0.9032], ["O", 0.54, 0.1216, 0.5113], ["N", 0.8772, 0.8996, 0.9672], ["O", 0.1582, 0.0972, 0.5652], ["Si", 0.1303, 0.0394, 0.6123], ["Sc", 0.0287, 0.9994, 0.9494], ["O", 0.2946, 0.7198, 0.6453], ["Si", 0.0415, 0.6693, 0.8986], ["O", 0.147, 0.9136, 0.5137], ["Sc", 0.3798, 0.2194, 0.5469], ["O", 0.5832, 0.7051, 0.7807], ["O", 0.9797, 0.1668, 0.94], ["Sc", 0.9782, 0.4072, 0.747], ["O", 0.3888, 0.8359, 0.776], ["O", 0.4563, 0.1218, 0.8287], ["O", 0.1446, 0.0962, 0.9867], ["O", 0.3554, 0.2994, 0.7933], ["Si", 0.1635, 0.7747, 0.5237], ["O", 0.3983, 0.5315, 0.4992], ["O", 0.4975, 0.6932, 0.692], ["O", 0.9662, 0.2328, 0.7825], ["N", 0.9465, 0.305, 0.8684], ["Si", 0.4625, 0.4, 0.6777], ["N", 0.5823, 0.8523, 0.6118], ["Si", 0.8905, 0.8244, 0.8345], ["N", 0.4322, 0.4492, 0.7283], ["Si", 0.6411, 0.6699, 0.6857], ["O", 0.5328, 0.6418, 0.5661], ["O", 0.892, 0.3831, 0.481], ["N", 0.17, 0.428, 0.6448], ["O", 0.5761, 0.6518, 0.4738], ["N", 0.6867, 0.3771, 0.8983], ["O", 0.0121, 0.9075, 0.821], ["N", 0.4558, 0.9367, 0.8753], ["Sc", 0.5404, 0.1829, 0.6314], ["O", 0.0363, 0.4644, 0.8106], ["O", 0.9507, 0.7261, 0.8655], ["Sc", 0.5418, 0.8551, 0.8078], ["O", 0.1031, 0.9457, 0.8969], ["N", 0.2526, 0.9873, 0.8249], ["Si", 0.1844, 0.0501, 0.5165], ["Sc", 0.7893, 0.893, 0.7369], ["O", 0.6383, 0.6156, 0.6367], ["O", 0.5262, 0.7216, 0.8648], ["N", 0.8547, 0.6696, 0.6072], ["N", 0.1094, 0.1193, 0.4777], ["O", 0.1376, 0.3263, 0.9475], ["N", 0.5405, 0.3044, 0.5662], ["Si", 0.8575, 0.5165, 0.6133], ["Sc", 0.4589, 0.6867, 0.6274], ["O", 0.2294, 0.4833, 0.7744], ["O", 0.4212, 0.0986, 0.5949], ["Sc", 0.164, 0.5952, 0.665], ["O", 0.8204, 0.1207, 0.8364], ["O", 0.5988, 0.8194, 0.9357], ["O", 0.287, 0.137, 0.8901], ["Sc", 0.0177, 0.3215, 0.6408], ["Sc", 0.4277, 0.7082, 0.5179], ["O", 0.599, 0.3499, 0.6726], ["N", 0.6225, 0.5584, 0.9619], ["N", 0.0118, 0.6699, 0.9509], ["Si", 0.1147, 0.9819, 0.8473], ["O", 0.9147, 0.9263, 0.4886], ["Si", 0.9935, 0.6505, 0.5806], ["Sc", 0.5728, 0.4687, 0.5914], ["Sc", 0.3156, 0.3944, 0.9343], ["Si", 0.3162, 0.3818, 0.7527], ["O", 0.2626, 0.6517, 0.7214], ["O", 0.836, 0.886, 0.5685], ["N", 0.3973, 0.735, 0.9388], ["O", 0.8207, 0.4983, 0.8404], ["O", 0.7717, 0.2035, 0.7404], ["O", 0.2328, 0.392, 0.875], ["Sc", 0.2056, 0.5356, 0.8395], ["N", 0.3792, 0.2807, 0.6574], ["O", 0.6117, 0.5274, 0.831], ["O", 0.3371, 0.359, 0.9989], ["Si", 0.6484, 0.9184, 0.6558], ["Sc", 0.038, 0.8338, 0.7571], ["Si", 0.6986, 0.417, 0.8471], ["N", 0.0786, 0.7166, 0.6204], ["O", 0.951, 0.8186, 0.704], ["Si", 0.212, 0.7841, 0.6101], ["Si", 0.296, 0.9473, 0.7726], ["N", 0.6638, 0.1035, 0.5834], ["O", 0.7436, 0.2467, 0.5161], ["Sc", 0.1407, 0.2442, 0.8891], ["N", 0.9765, 0.4982, 0.5773], ["O", 0.9174, 0.0268, 0.7422], ["Si", 0.9103, 0.1669, 0.7379], ["N", 0.704, 0.8046, 0.688], ["Sc", 0.7421, 0.6153, 0.7795], ["O", 0.3798, 0.5825, 0.8222], ["Sc", 0.6708, 0.3566, 0.7354], ["Si", 0.4274, 0.1806, 0.7819], ["Si", 0.5394, 0.0555, 0.7306], ["O", 0.1805, 0.9256, 0.7446], ["N", 0.1887, 0.6796, 0.886], ["N", 0.5485, 0.2018, 0.751], ["N", 0.236, 0.5457, 0.9587], ["O", 0.0615, 0.552, 0.721], ["Si", 0.9517, 0.4459, 0.8511], ["O", 0.999, 0.9868, 0.617], ["Si", 0.8915, 0.8281, 0.5245], ["Sc", 0.8399, 0.0627, 0.5949], ["O", 0.482, 0.8842, 0.512], ["Sc", 0.2503, 0.451, 0.5183], ["O", 0.217, 0.9264, 0.6199], ["O", 0.6774, 0.3208, 0.8103], ["O", 0.2943, 0.2982, 0.4943], ["O", 0.2441, 0.7239, 0.4839], ["Sc", 0.8817, 0.3587, 0.5478], ["N", 0.4219, 0.4903, 0.6343], ["O", 0.0612, 0.1197, 0.8457], ["O", 0.6788, 0.5725, 0.7207], ["Sc", 0.5243, 0.9789, 0.5686], ["O", 0.7927, 0.8898, 0.8636], ["O", 0.5014, 0.3397, 0.9484], ["N", 0.2668, 0.7448, 0.5617], ["O", 0.1078, 0.507, 0.4929], ["Sc", 0.0364, 0.4891, 0.9601], ["O", 0.3268, 0.0613, 0.5112], ["O", 0.0162, 0.5208, 0.8903], ["Sc", 0.9161, 0.831, 0.6434], ["Si", 0.9395, 0.1931, 0.8324], ["O", 0.7523, 0.4502, 0.5851], ["N", 0.845, 0.7751, 0.7862], ["Si", 0.2713, 0.6635, 0.9297], ["O", 0.1497, 0.1455, 0.6465], ["O", 0.82, 0.448, 0.7575], ["Sc", 0.2725, 0.1655, 0.6914], ["Si", 0.3623, 0.0456, 0.8601], ["O", 0.775, 0.7451, 0.5124], ["O", 0.2911, 0.3583, 0.5749], ["Si", 0.3029, 0.3892, 0.6258], ["Sc", 0.7403, 0.9303, 0.9213], ["O", 0.1232, 0.6885, 0.7887], ["Si", 0.5818, 0.4477, 0.9274], ["O", 0.4719, 0.5044, 0.8959]]}, "definitions": "The barrier for holes is the channel's valence edge less the insulator's, and that for electrons is the insulator's conduction edge less the channel's. By our own rule, the glass's valence edge passes over one filled level for every 20 anions, which in oxides usually puts it 0.2 to 0.7 eV under the highest, and with nitrogen can put it further. Its conduction edge passes over up to as many empty levels that are spread over fewer than ten atoms.", "run_times": ["r²SCAN and HSE06 on the channel's crystal in our DFT code (8 atoms): 41 s on 16 vCPUs (AMD EPYC).", "melt, quench and vibrations of the glass with PET-MAD, 6 runs (116 atoms): 2,148 to 4,333 s each on 4 vCPUs (AMD EPYC).", "r²SCAN relaxation of the glass in our DFT code, 6 runs (116 atoms): 137 to 401 s each on 16 vCPUs (AMD EPYC, Intel Xeon).", "levels of the glass in our DFT code, once with HSE06 and twice with dielectric-dependent PBE0, 6 runs (116 atoms): 233 to 393 s each on 16 vCPUs (AMD EPYC, Intel Xeon).", "melt and quench of the insulator on the channel with PET-MAD, 10 runs (245 atoms): 622 to 1,292 s each on 16 vCPUs (AMD EPYC, Intel Xeon).", "r²SCAN relaxation of the stack in our DFT code, 10 runs (245 atoms): 180 to 632 s each on 16 vCPUs (AMD EPYC, Intel Xeon)."]}